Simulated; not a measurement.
{"formula": "Zr4Pt2O", "space_group": "I4/mmm", "property": "plasma frequency and Fermi velocity", "method": {"name": "r²SCAN", "program": "The DFT code and BoltzTraP2 26.3.1", "known_error": "In our tests on 28 metals, its plasma frequencies missed the measured ones by 13% in the median and were mostly too high, most of all in the magnets Fe and FeSn, at 1.7 and 2.6 times the measured."}, "notes": ["BoltzTraP2 interpolated the bands from 957 irreducible k-points. The sums over the Fermi surface are at 300 K, without spin–orbit coupling. The plasma frequency is Drude's, unscreened. All electrons are taken to have one mean free path λ, which isn't calculated. Correlations that make electrons heavier are left out."], "structure": {"cell": {"a": 4.312, "c": 14.005}, "sites": [["Zr", "4c", 0, 0.5, 0], ["Zr", "4e", 0, 0, 0.1851], ["Pt", "4e", 0, 0, 0.366], ["O", "2a", 0, 0, 0]], "relaxed_in": "r²SCAN", "starting_structure": "a calculated one from the Alexandria database"}, "values": {"plasma_frequency_eV": 2.27, "rms_fermi_velocity_1e5_m_per_s": 3.16, "resistivity_times_mean_free_path_1e-16_ohm_m2": 33.6, "lowest_plasma_frequency_eV": 1.5, "highest_plasma_frequency_eV": 2.56, "resistivity_times_mean_free_path_along_best_axis_1e-16_ohm_m2": 27.8, "resistivity_times_mean_free_path_along_worst_axis_1e-16_ohm_m2": 57.1}, "ground_state": {"method": "r²SCAN", "program": "dft", "energy_above_hull_meV_per_atom": 87, "magnetic_order": "none"}, "notes_on_the_results": {"notes": ["The plasma frequency is 2.56 eV in the ab plane and 1.50 along c, with a root mean square of 2.27. On their own k-mesh, these sums have 0.37 states per eV and atom at the Fermi level.", "The resistivity times λ is 27.8 × 10⁻¹⁶ Ω m² in the ab plane and 57.1 along c, with a harmonic mean of 33.6.", "The remaining notes are on the crystal's structure and ground state.", "Another structure of this formula, one built by analogy with a form of Zr₄Pd₂O, in space group Fd-3m, lies 76 meV per atom below the crystal."]}, "run_times": {"this_property": ["r²SCAN single point with band energies, 2 runs (7 atoms, 400 k-points): 17 s (bands at 65 k-points) and 24 s (bands at 161 k-points) on 4 vCPUs (Intel Xeon).", "r²SCAN single point with band energies, 5 runs (7 atoms, 400 k-points): from 10 s (bands at 387 k-points) to 16 s (bands at 957 k-points) on 16 vCPUs (Intel Xeon), summing to 62 s.", "BoltzTraP2, band interpolation and Boltzmann transport, 4 runs (7 atoms, 5 bands): from 4 s (65 irreducible k-points) to 11 s (957 irreducible k-points) on 4 vCPUs (Intel Xeon), summing to 23 s.", "Together these used 21 vCPU-minutes."]}}